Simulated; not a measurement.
{"formula": "PdS2O7", "space_group": "P2_1/c", "property": "effective masses", "method": {"name": "r²SCAN without spin–orbit coupling or phonons, as the bare bands' conductivity masses, averaged over each edge's carriers at 300 K", "program": "The DFT code and BoltzTraP2 26.3.1", "known_error": "We have no test on magnets or on bands as narrow as its electrons' and holes', whose masses depend strongly on the functional, and whose real carriers often hop as small polarons."}, "notes": ["A carrier's mass is the harmonic mean over directions.", "The distance to the next band is the least at one k-point, among the states within 0.1 eV of the edge.", "The moments are held in their order, which a real crystal may have lost at 300 K. Another order, even of nearly the same energy, can halve or double a heavy mass.", "Values are capped at 50 mₑ. A heavier mass is only rough, and the interpolation's noise can make it far too light.", "Coordinates of k are in the reciprocal axes of the conventional cell.", "The remaining notes are on the crystal's structure and ground state.", "r²SCAN can choose the wrong magnetic order, or give one to a crystal that really has none."], "caution": "Some of these results are doubtful; see the notes after them.", "structure": {"cell": {"a": 5.075, "b": 12.904, "c": 9.429, "beta": 121.2}, "sites": [["Pd", "4e", 0.1268, 0.1505, 0.3309], ["S", "4e", 0.2795, 0.6885, 0.5836], ["S", "4e", 0.3704, 0.0226, 0.6953], ["O", "4e", 0.0061, 0.1818, 0.0747], ["O", "4e", 0.1948, 0.5167, 0.2664], ["O", "4e", 0.22, 0.1091, 0.5829], ["O", "4e", 0.2516, 0.7484, 0.7057], ["O", "4e", 0.3167, 0.5676, 0.6465], ["O", "4e", 0.4461, 0.2112, 0.922], ["O", "4e", 0.4808, 0.5566, 0.1303]], "relaxed_in": "r²SCAN", "starting_structure": "a calculated one from the Materials Project"}, "values": {"electron_mass_mₑ": 34, "electron_masses_by_direction_mₑ": {"along a": 14, "along b": "over 50", "normal to the ab plane": "over 50"}, "electron_density_of_states_mass_mₑ": 19, "effective_density_of_conduction_states_at_300_K_per_cm3": 2e+21, "conduction_bottom_at": "zone-boundary point k = (0, 0, 0.5)", "distance_to_the_next_conduction_band_of_its_spin_eV": 0.0, "hole_mass_mₑ": 6.6, "hole_masses_by_direction_mₑ": {"at 2° from a": 3.6, "along b": 6.9, "at 2° from the normal to the ab plane": 30}, "hole_density_of_states_mass_mₑ": 7.3, "effective_density_of_valence_states_at_300_K_per_cm3": 4.9e+20, "valence_top_at": "zone-boundary point k = (0.5, 0, −0.5)", "distance_to_the_next_valence_band_of_its_spin_eV": 0.0}, "ground_state": {"method": "r²SCAN", "program": "dft", "energy_above_hull_meV_per_atom": 0, "magnetic_order": "antiferromagnetic"}, "notes_on_the_results": {"notes": ["Electrons, whose edge lies at the zone-boundary point k = (0, 0, 0.5): 14.5 mₑ along a, 69 along b and 270 normal to the ab plane, with a harmonic mean of 34.4. Their density-of-states mass, with all bands and valleys, is 18.7 mₑ. At the edge's own wavevector, the next band of its spin lies 0.02 eV higher. Among the states within 0.1 eV of the edge, that vertical distance falls to zero.", "The gap of these bands, 1.99 eV, is well under HSE06's, 3.57, so their edges may be other states than the real ones, or have other shapes.", "The remaining notes are on the crystal's structure and ground state.", "Without a U, the gap in r²SCAN of a compound with moments on an open d shell can be several times too narrow."]}, "run_times": {"this_property": ["r²SCAN single point with band energies, 8 runs (40 atoms, 80 k-points, spin-polarised): from 55 s (bands at 1 k-point) to 4.0 min (bands at 160 k-points) on 16 vCPUs (AMD EPYC), summing to 22 min.", "BoltzTraP2, band interpolation and Boltzmann transport (40 atoms, 20 bands, 252 irreducible k-points): 5 s on 4 vCPUs (Intel Xeon).", "Together these used 5.8 vCPU-hours."]}}